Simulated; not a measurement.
{"material": "I4₁/amd Sn(110) on Fm-3m ThSe(100)", "family": "joints between two conductors", "design": {"substrate": "ThSe", "film": "Sn", "fit": 1}, "method": "One abrupt interface between two stoichiometric slabs in vacuum, at 0 K, with the film strained to the substrate. Indices are on the axes of each space group's standard setting. Each crystal was relaxed beforehand in r²SCAN+rVV10 in VASP. The learned potential PET-MAD ranked its faces and endings, and with D3 chose the arrangement, and but for magnetic metals and some other magnets set the film's thinning and inner displacements and each slab's far face, which DFT holds as they are. r²SCAN+rVV10 in our DFT code (PAW, 480 eV, dipole correction) relaxed up to 6 Å on each side of the interface, and the same atoms of each slab alone, for up to three pairs of endings. The values are those of the pair with the highest work of separation less the cost of its two cuts, which is the potential's less what the bare slabs gain in DFT.", "check_against_measurements": {"summary": "The works were compared with published values for 30 pairs. The 6 pairs of solid elements, whose values rest on estimated surface energies, were 0.27 J/m² off (root mean square), but the 24 of a metal on a carbide, nitride or boride, mostly measured as liquid drops and then raised by 28% (the median by which the solid metals' calculated surface energies exceed their liquids' measured surface tensions), were 1.3 J/m² too high on average, and their differences hardly beat predicting none (1.15 against 1.26 J/m²). The work functions of 41 faces, nearly all of elements, were 0.31 eV off, and 0.11 eV too low on average. Works between other compounds, and the distance, are unchecked. About a fifth of the library was added after this comparison: most of its magnets, ordered alloys and semimetals, every crystal of over 24 atoms, and those with Pr, Nd or a noble gas.", "properties": {"work of separation": {"bar": "missed, with an error in a change of 1.18 J/m², against a bar of 0.45 and 1.44 for predicting no change", "least_change_taken_as_resolved": "1.45 J/m²"}, "contact potential": {"bar": "missed, with an error in a change of 0.41 eV, against a bar of 0.30 and 0.82 for predicting no change", "least_change_taken_as_resolved": "0.45 eV"}}}, "warnings": ["Nothing tests how far the two crystals would react in time, or whether this interface could be grown. Other faces, endings or oxygen contents can give very different values."], "substrate": {"formula": "ThSe", "space_group": "Fm-3m", "lattice_lengths_A": [5.926, 5.926, 5.926], "face": "(100)", "cells_in_the_ending": 1, "outer_planes_before_relaxing": "ThSe, ThSe at 3.0 Å", "on_the_relaxed_bare_face": "each element's outermost atom lies at a depth of 0.0 Å for Se and 0.6 Å for Th", "bare_work_function_eV": 2.71}, "film": {"formula": "Sn", "space_group": "I4_1/amd", "lattice_lengths_A": [5.836, 5.836, 3.185], "face": "(110)", "cells_in_the_ending": 1, "outer_planes_before_relaxing": "Sn, Sn at 2.1 Å", "note": "The lattice lengths are the unstrained crystal's, and the bare levels the strained film's.", "bare_work_function_eV": 4.58}, "fit": "8 cells of Sn(110) on 6 of ThSe(100), with [1-10] along [011], in 105.4 Å² and 96 atoms; the film is strained by +1.5% and −1.3% in the plane and +0.0% along its normal", "values": {"work_of_separation_J_per_m2": 1.33, "shortest_distance_across_A": 3.24, "contact_potential_eV": 1.87}, "standard_errors": {}, "definitions": {"work_of_separation_J_per_m2": "The energy to part the interface into two relaxed slabs, with the film still strained.", "shortest_distance_across_A": "The shortest distance between an atom of the substrate and one of the film.", "contact_potential_eV": "The film's work function less the substrate's, on the bare faces that join."}, "search": ["the learned potential PET-MAD, with D3's dispersion, relaxed 32 placings, and has a work of separation of 1.04 J/m² for this one", "ThSe ends, before relaxing and in one cell of its face, in ThSe, ThSe at 3.0 Å", "Sn ends, before relaxing and in one cell of its face, in Sn, Sn at 2.1 Å"], "other_endings": [], "bonding": "shortest distance across 3.24 Å (Sn–Th, the film's atom first); contacts within 1.17 times their covalent radii and 0.7 Å of both atoms' shortest: Sn–Th 8.5 per nm² at 3.24–3.57 Å", "structure": {"cell_A": [[8.381, 0.0, 0.0], [0.0, 12.572, 0.0], [0.0, 0.0, 35.84]], "symbols": "Th Se Th Se Th Se Th Se Th Se Th Se Th Se Th Se Th Se Th Se Th Se Th Se Th Se Th Se Th Se Th Se Th Se Th Se Th Se Th Se Th Se Th Se Th Se Th Se Sn Sn Sn Sn Sn Sn Sn Sn Sn Sn Sn Sn Sn Sn Sn Sn Sn Sn Sn Sn Sn Sn Sn Sn Sn Sn Sn Sn Sn Sn Sn Sn Sn Sn Sn Sn Sn Sn Sn Sn Sn Sn Sn Sn Sn Sn Sn Sn", "substrate_atoms": 48, "positions_from_the_learned_potential_A": [[2.12, 2.02, 7.32], [0.02, 12.5, 6.72], [0.01, 12.54, 9.81], [2.11, 2.06, 10.18], [2.03, 2.11, 13.19], [8.36, 12.54, 12.86], [8.25, 0.31, 15.85], [2.04, 2.27, 16.17], [2.12, 6.21, 7.32], [0.02, 4.12, 6.72], [0.01, 4.16, 9.81], [2.11, 6.25, 10.18], [2.08, 6.31, 13.19], [8.38, 4.24, 12.9], [8.24, 4.34, 15.96], [2.0, 6.46, 16.18], [2.12, 10.4, 7.32], [0.02, 8.31, 6.72], [0.01, 8.35, 9.81], [2.11, 10.44, 10.18], [2.12, 10.5, 13.2], [8.37, 8.42, 12.84], [8.24, 8.44, 15.83], [1.8, 10.65, 16.16], [6.31, 2.02, 7.32], [4.21, 12.5, 6.72], [4.2, 12.54, 9.81], [6.3, 2.06, 10.18], [6.32, 2.13, 13.19], [4.19, 0.07, 12.9], [4.04, 0.02, 15.94], [6.05, 2.26, 16.16], [6.31, 6.21, 7.32], [4.21, 4.12, 6.72], [4.2, 4.16, 9.81], [6.3, 6.25, 10.18], [6.27, 6.31, 13.19], [4.18, 4.18, 12.83], [4.05, 4.39, 15.8], [6.08, 6.47, 16.17], [6.31, 10.4, 7.32], [4.21, 8.31, 6.72], [4.2, 8.35, 9.81], [6.3, 10.44, 10.18], [6.22, 10.49, 13.19], [4.18, 8.38, 12.9], [4.05, 8.68, 15.94], [6.29, 10.66, 16.17], [5.84, 6.16, 29.12], [7.92, 5.34, 27.16], [5.83, 4.58, 25.03], [8.06, 7.34, 23.02], [5.98, 6.09, 20.86], [8.17, 5.9, 18.93], [1.65, 7.73, 29.12], [3.73, 6.91, 27.16], [1.63, 6.15, 25.03], [3.86, 8.91, 23.0], [1.79, 7.63, 20.88], [4.01, 7.45, 18.98], [5.84, 9.31, 29.12], [7.92, 8.48, 27.16], [5.83, 7.72, 25.03], [8.04, 10.48, 23.0], [5.95, 9.25, 20.83], [8.23, 9.01, 19.04], [1.65, 10.88, 29.12], [3.73, 10.05, 27.16], [1.63, 9.29, 25.03], [3.86, 12.05, 23.01], [1.8, 10.79, 20.85], [3.97, 10.6, 18.88], [5.84, 12.45, 29.12], [7.92, 11.62, 27.16], [5.83, 10.86, 25.03], [8.05, 1.05, 23.01], [5.97, 12.35, 20.86], [8.23, 12.2, 19.04], [1.65, 1.45, 29.12], [3.73, 0.62, 27.16], [1.63, 12.43, 25.03], [3.87, 2.63, 23.01], [1.77, 1.39, 20.86], [4.01, 1.15, 19.01], [5.84, 3.02, 29.12], [7.92, 2.19, 27.16], [5.83, 1.43, 25.03], [8.05, 4.2, 23.0], [6.0, 2.92, 20.87], [8.18, 2.72, 18.91], [1.65, 4.59, 29.12], [3.73, 3.77, 27.16], [1.63, 3.0, 25.03], [3.85, 5.76, 23.0], [1.78, 4.52, 20.82], [4.06, 4.31, 19.05]], "relaxed_positions_A": [[2.12, 2.02, 7.32], [0.02, 12.5, 6.72], [0.01, 12.54, 9.81], [2.11, 2.06, 10.18], [2.06, 2.1, 13.15], [8.35, 12.59, 12.83], [8.31, 0.12, 15.87], [2.07, 2.15, 16.12], [2.12, 6.21, 7.32], [0.02, 4.12, 6.72], [0.01, 4.16, 9.81], [2.11, 6.25, 10.18], [2.07, 6.31, 13.16], [8.36, 4.21, 12.89], [8.3, 4.25, 16.02], [2.06, 6.34, 16.14], [2.12, 10.4, 7.32], [0.02, 8.31, 6.72], [0.01, 8.35, 9.81], [2.11, 10.44, 10.18], [2.06, 10.49, 13.15], [8.35, 8.4, 12.83], [8.31, 8.38, 15.88], [1.92, 10.53, 16.12], [6.31, 2.02, 7.32], [4.21, 12.5, 6.72], [4.2, 12.54, 9.81], [6.3, 2.06, 10.18], [6.25, 2.12, 13.16], [4.16, 0.02, 12.87], [4.12, -0.01, 15.97], [6.16, 2.14, 16.13], [6.31, 6.21, 7.32], [4.21, 4.12, 6.72], [4.2, 4.16, 9.81], [6.3, 6.25, 10.18], [6.25, 6.29, 13.15], [4.15, 4.2, 12.81], [4.13, 4.25, 15.82], [6.16, 6.35, 16.12], [6.31, 10.4, 7.32], [4.21, 8.31, 6.72], [4.2, 8.35, 9.81], [6.3, 10.44, 10.18], [6.26, 10.49, 13.15], [4.16, 8.4, 12.87], [4.11, 8.5, 15.97], [6.3, 10.53, 16.12], [6.05, 6.45, 29.27], [8.13, 5.63, 27.3], [6.03, 4.86, 25.18], [8.14, 7.18, 23.16], [6.04, 6.26, 20.96], [8.18, 5.85, 18.94], [1.86, 8.02, 29.27], [3.94, 7.2, 27.3], [1.84, 6.44, 25.18], [3.92, 8.75, 23.15], [1.83, 7.84, 20.96], [4.04, 7.42, 19.05], [6.05, 9.6, 29.27], [8.13, 8.77, 27.3], [6.03, 8.01, 25.18], [8.12, 10.32, 23.15], [5.98, 9.42, 20.91], [8.22, 8.95, 19.07], [1.86, 11.17, 29.27], [3.94, 10.34, 27.3], [1.84, 9.58, 25.18], [3.94, 11.89, 23.16], [1.88, 10.97, 20.94], [4.01, 10.55, 18.89], [6.05, 12.74, 29.27], [8.13, 11.91, 27.3], [6.03, 11.15, 25.18], [8.1, 0.88, 23.15], [6.01, 12.54, 20.94], [8.26, 12.13, 19.08], [1.86, 1.74, 29.27], [3.94, 0.91, 27.3], [1.84, 12.72, 25.18], [3.95, 2.47, 23.15], [1.82, 1.55, 20.95], [4.02, 1.1, 19.04], [6.05, 3.31, 29.27], [8.13, 2.48, 27.3], [6.03, 1.72, 25.18], [8.12, 4.04, 23.15], [6.06, 3.12, 20.95], [8.24, 2.67, 18.95], [1.86, 4.88, 29.27], [3.94, 4.06, 27.3], [1.84, 3.29, 25.18], [3.91, 5.59, 23.15], [1.81, 4.7, 20.89], [4.08, 4.25, 19.08]], "largest_force_eV_per_A": 0.059}, "run_times": ["structure search with the learned potential PET-MAD and D3 (96 atoms): 145 s on 16 vCPUs (AMD EPYC).", "r²SCAN+rVV10 relaxation of a slab in our DFT code, 3 runs (48 to 96 atoms): 53 to 279 s each on 16 vCPUs (AMD EPYC, Intel Xeon).", "r²SCAN+rVV10 single point of a slab in our DFT code, 3 runs (48 to 96 atoms): 80 to 349 s each on 16 vCPUs (AMD EPYC, Intel Xeon)."]}